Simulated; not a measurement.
{"formula": "LaBi2RuO8", "space_group": "Cmmm", "property": "plasma frequency and Fermi velocity", "method": {"name": "r²SCAN", "program": "The DFT code and BoltzTraP2 26.3.1", "known_error": "In our tests on 28 metals, its plasma frequencies missed the measured ones by 13% in the median and were mostly too high, most of all in the magnets Fe and FeSn, at 1.7 and 2.6 times the measured."}, "notes": ["BoltzTraP2 interpolated the bands from 490 irreducible k-points. The sums over the Fermi surface are at 300 K, without spin–orbit coupling. The plasma frequency is Drude's, unscreened. All electrons are taken to have one mean free path λ, which isn't calculated. Correlations that make electrons heavier are left out."], "values": {"plasma_frequency_eV": 2.42, "rms_fermi_velocity_1e5_m_per_s": 3.54, "resistivity_times_mean_free_path_1e-16_ohm_m2": 32.5, "lowest_plasma_frequency_eV": 1.89, "highest_plasma_frequency_eV": 3.21, "resistivity_times_mean_free_path_along_best_axis_1e-16_ohm_m2": 21.3, "resistivity_times_mean_free_path_along_worst_axis_1e-16_ohm_m2": 49.6}, "structure": {"cell": {"a": 7.176, "b": 7.493, "c": 6.843}, "sites": [["La", "2a", 0, 0, 0], ["Bi", "4l", 0, 0.5, 0.2529], ["Ru", "2d", 0, 0, 0.5], ["O", "4i", 0, 0.3238, 0], ["O", "4j", 0, 0.2388, 0.5], ["O", "8o", 0.1857, 0, 0.2883]], "relaxed_in": "r²SCAN", "starting_structure": "a calculated one from the Alexandria database"}, "ground_state": {"method": "r²SCAN", "program": "dft", "energy_above_hull_meV_per_atom": 142, "magnetic_order": "none"}, "notes_on_the_results": {"notes": ["The plasma frequency is 3.21 eV along a, 1.94 along c and 1.89 along b, with a root mean square of 2.42. On their own k-mesh, these sums have 0.28 states per eV and atom at the Fermi level.", "The resistivity times λ is 21.3 × 10⁻¹⁶ Ω m² along a, 39.9 along c and 49.6 along b, with a harmonic mean of 32.5."]}, "run_times": {"this_property": ["r²SCAN single point with band energies, 5 runs (12 atoms, 256 k-points): from 9 s (bands at 80 k-points) to 20 s (bands at 320 k-points) on 16 vCPUs (AMD EPYC), summing to 71 s.", "BoltzTraP2, band interpolation and Boltzmann transport, 3 runs (12 atoms, 4 bands): from 2 s (80 irreducible k-points) to 4 s (490 irreducible k-points) on 4 vCPUs (AMD EPYC), summing to 9 s.", "Together these used 20 vCPU-minutes."]}}